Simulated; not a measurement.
{"formula": "La2Ru2In3", "space_group": "P-1", "property": "Mössbauer parameters", "of": {"nucleus": "99Ru"}, "method": {"name": "r²SCAN", "program": "dft", "known_error": "In our tests its isomer shifts missed 11 measured ones by 0.06 mm/s on average, of a range of 1.9."}, "notes": ["The parameters are for atoms at rest. Velocities are for the γ ray of 89.4 keV. The coupling is eQVzz, for the excited level's tabulated quadrupole moment Q of +231 mb (Stone, IAEA, INDC(NDS)-0833, 2021).", "The isomer shift is against Ru metal, from the density at the nucleus by a straight line that is fitted to the measured shifts of 11 sites. Four of those are complex ions, which we calculated in salts of our own choice. We haven't compared this nucleus's calculated couplings with measured ones.", "Spin–orbit coupling is left out, which can move the gradients at and beside In. In our tests it moved some heavy elements' by next to nothing, and Bi's in Bi₂Se₃ by over half."], "caution": "The crystal's structure or ground state is in some doubt; see the notes after the results.", "values": {"sites": {"Ru": {"isomer_shift_mm_per_s": -0.54, "quadrupole_coupling_mm_per_s": 1.19, "Vzz_1e21_V_per_m2": 15.3, "asymmetry": 0.19, "Vzz_axis": "at 14° to its shortest bond (to La)"}}}, "structure": {"cell": {"a": 4.417, "b": 5.314, "c": 7.749, "alpha": 70.63, "beta": 77.83, "gamma": 75.1}, "sites": [["La", "2i", 0.4031, 0.5352, 0.7745], ["Ru", "2i", 0.4127, 0.0696, 0.203], ["In", "1a", 0, 0, 0], ["In", "2i", 0.1052, 0.1827, 0.5657]], "relaxed_in": "r²SCAN", "starting_structure": "a calculated one from the Alexandria database"}, "ground_state": {"method": "r²SCAN", "program": "dft", "energy_above_hull_meV_per_atom": 46, "magnetic_order": "none"}, "notes_on_the_results": {"notes": ["By Löwdin's projections, Ru's d orbitals hold 7.55 electrons, and dxy + dx²−y² − (dxz + dyz)/2 − dz² is −0.03, with z along the axis of Vzz. These counts move charge from anions to cations, so they compare only between sites with like neighbours, and to about 0.03 electron. A positive imbalance makes Vzz more positive, but uneven p orbitals, which aren't counted, often outweigh it.", "The remaining notes are on the crystal's structure and ground state.", "Another structure of this formula, one built by analogy with a form of Ce₂Ru₂In₃, in space group Pnma, lies 10 meV per atom below the crystal."]}, "run_times": {"this_property": ["r²SCAN single point with electric field gradients, 2 runs (7 atoms): 18 s (1,260 k-points) and 54 s (2,660 k-points) on 16 vCPUs (AMD EPYC).", "r²SCAN single point (7 atoms, 594 k-points): 13 s on 16 vCPUs (AMD EPYC).", "Together these used 23 vCPU-minutes."]}}